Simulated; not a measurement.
{"formula": "Hf9Mo4S", "space_group": "P6_3/mmc", "property": "electric field gradients and quadrupole couplings", "method": {"name": "r²SCAN", "program": "dft", "known_error": "In our tests on 74 crystals, 83 quadrupole couplings of various elements lay typically 10% from the measured ones, and within 25% four times in five, though small ones can be far off."}, "notes": ["The gradients are for atoms at rest. Vzz is the tensor's principal value of largest size. A coupling is the size of eQVzz/h, for the isotope's tabulated quadrupole moment Q (Stone, IAEA, INDC(NDS)-0833, 2021). A site's number counts its element's sites in the structure's order.", "Spin–orbit coupling is left out, which can move the gradients at and beside Hf. In our tests it moved some heavy elements' by next to nothing, and Bi's in Bi₂Se₃ by over half."], "values": {"sites": {"Hf1": {"Vzz_1e21_V_per_m2": -40.6, "asymmetry": 0.34, "isotope": "177Hf", "quadrupole_coupling_size_MHz": 3305, "highest_NQR_line_MHz": 700}, "Hf2": {"Vzz_1e21_V_per_m2": -9.16, "asymmetry": 0.32, "isotope": "177Hf", "quadrupole_coupling_size_MHz": 747, "highest_NQR_line_MHz": 158}, "Mo1": {"Vzz_1e21_V_per_m2": 9.39, "asymmetry": 0.0, "isotope": "95Mo", "quadrupole_coupling_size_MHz": 4.99, "highest_NQR_line_MHz": 1.5}, "Mo2": {"Vzz_1e21_V_per_m2": 2.6, "asymmetry": 0.75, "isotope": "95Mo", "quadrupole_coupling_size_MHz": 1.38, "highest_NQR_line_MHz": 0.381}, "S": {"Vzz_1e21_V_per_m2": -2.81, "asymmetry": 0.0, "Vzz_axis": "along c", "isotope": "33S", "quadrupole_coupling_size_MHz": 4.72, "highest_NQR_line_MHz": 2.36}}}, "structure": {"cell": {"a": 8.665, "c": 8.5}, "sites": [["Hf", "6h", 0.543, 0.086, 0.25], ["Hf", "12k", 0.1969, 0.3938, 0.0495], ["Mo", "2a", 0, 0, 0], ["Mo", "6h", 0.8897, 0.7794, 0.25], ["S", "2c", "1/3", "2/3", 0.25]], "relaxed_in": "r²SCAN", "starting_structure": "a calculated one from the Materials Project"}, "ground_state": {"method": "r²SCAN", "program": "dft", "energy_above_hull_meV_per_atom": 8, "magnetic_order": "none"}, "notes_on_the_results": {"notes": ["By Löwdin's projections, S's p orbital along the axis of Vzz holds 1.55 electrons, and the two across it 1.50 each on average. These counts move charge from anions to cations, so they compare only between sites with like neighbours, and to about 0.03 electron. In our tests an imbalance of under 0.2 electron followed the gradient poorly.", "At Hf1, Hf2, Mo1 and Mo2, a coarser mesh of k-points may change the gradient by up to a quarter, or by 0.04 × 10²¹ V/m² where it is small."]}, "run_times": {"this_property": ["r²SCAN single point with electric field gradients, 2 runs (28 atoms): 22 s (5×5×5 k-mesh) and 42 s (6×6×6 k-mesh) on 16 vCPUs (AMD EPYC).", "r²SCAN single point (28 atoms, 6×6×6 k-mesh): 72 s on 16 vCPUs (AMD EPYC).", "Together these used 36 vCPU-minutes."]}}